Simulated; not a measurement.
{"formula": "RbVBr3", "space_group": "P6_3/mmc", "property": "electronic permittivity and Born charges", "method": {"name": "HSE06 perturbation theory, with the ions held, on the structure from r²SCAN+U+rVV10 (U = 1 eV on V), in its magnetic order and averaged over that order's domains", "program": "dft", "known_error": "In our tests of HSE06 on 15 magnetic insulators, beside four in which it gave no value or didn't finish, the electronic permittivity was typically 6% from the measured one, and no crystal's mean error was much over 10%, except in two compounds of Eu, whose values were 20 and 51% too high."}, "notes": ["The indices and the reflectance, at normal incidence, hold well below the gap and above the vibrations, and the polarisability is by Clausius and Mossotti's relation. A single permittivity is a mean over directions, and the single index and the reflectance follow from the mean electronic permittivity. The principal indices are listed lowest first, and the birefringence is their spread.", "Tensors have x along a and y in the plane of a and b, and a Born tensor is that of the atom at its site's listed position, with a row for each direction of the field.", "The structure's stability wasn't tested in HSE06.", "The remaining notes are on the crystal's structure and ground state.", "In our tests on five chlorides and bromides, the gap in r²SCAN with a U was up to 1.5 eV too narrow.", "r²SCAN+U+rVV10 can choose the wrong magnetic order, or give one to a crystal that really has none."], "caution": "Some of these results are doubtful; see the notes after them.", "structure": {"cell": {"a": 7.388, "c": 6.256}, "sites": [["Rb", "2c", "1/3", "2/3", 0.25], ["V", "2a", 0, 0, 0], ["Br", "6h", 0.8343, 0.6686, 0.25]], "relaxed_in": "r²SCAN+U+rVV10 (U = 1 eV on V)", "starting_structure": "a measured one from the Crystallography Open Database"}, "values": {"electronic_permittivity": 3.23, "refractive_index": 1.8, "principal_refractive_indices": [1.767, 1.767, 1.861], "birefringence": 0.094, "reflectance_below_the_gap": 0.081, "electronic_polarisability_Å3_per_formula_unit": 15.1, "electronic_permittivity_tensor": [[3.12, 0, 0], [0, 3.12, 0], [0, 0, 3.46]], "born_charges_e": [{"site": "Rb", "mean": 1.37, "tensor": [[1.41, 0, 0], [0, 1.41, 0], [0, 0, 1.29]]}, {"site": "V", "mean": 1.55, "tensor": [[1.3, 0, 0], [0, 1.3, 0], [0, 0, 2.04]]}, {"site": "Br", "mean": -0.97, "tensor": [[-0.6, 0, 0], [0, -1.21, 0], [0, 0, -1.11]]}]}, "ground_state": {"method": "r²SCAN+U+rVV10", "program": "dft", "energy_above_hull_meV_per_atom": 0, "magnetic_order": "antiferromagnetic"}, "notes_on_the_results": {"notes": ["Those differ slightly, which adds to the error of any difference between the runs, and can by itself fail a check.", "The field's k-mesh was a little too coarse. So HSE06's response is corrected by half of the change that PBEsol+U shows from that mesh to a converged one, since HSE06's electronic permittivity changed by about that share in our tests. Uncorrected, the mean electronic permittivity is 3.19."]}, "run_times": {"this_property": ["HSE06 single point (20 atoms, 4 k-points, spin-polarised): 17 s on 16 vCPUs (AMD EPYC).", "HSE06 DFPT permittivity and Born charges with their ground state (20 atoms, 4 k-points, spin-polarised): 12 min on 32 vCPUs (AMD EPYC).", "PBEsol+U single point (20 atoms, 18 k-points, spin-polarised): 15 s on 4 vCPUs (AMD EPYC).", "PBEsol+U single point (20 atoms, 90 k-points, spin-polarised): 14 s on 16 vCPUs (AMD EPYC).", "PBEsol+U single point with band energies, 2 runs (20 atoms, 90 k-points, spin-polarised): 22 s (bands at 48 k-points) and 24 s (bands at 41 k-points) on 16 vCPUs (AMD EPYC).", "PBEsol+U DFPT permittivity and Born charges with their ground state (20 atoms, 4 k-points, spin-polarised): 1.8 min on 4 vCPUs (AMD EPYC).", "PBEsol+U DFPT permittivity and Born charges with their ground state (20 atoms, 36 k-points, further k-points of its own for the field's response, spin-polarised): 45 s on 16 vCPUs (AMD EPYC).", "Together these used 6.9 vCPU-hours."]}}